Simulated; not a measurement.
{"formula": "Sc4GeAs2S", "space_group": "P2/m", "property": "relaxed structure and formation energy", "method": {"name": "r²SCAN", "program": "dft", "known_error": "On compounds other than oxides and halides in our tests, it missed measured formation enthalpies by 0.06 eV per atom and volumes by 1.6% on average. Its competing phases and elements may have used any of our builds. Put on one zero, their energies agreed within 0.13 meV per atom in nine of ten, but about one magnetic run in fifty ended in another state."}, "notes": ["A learned potential took the relaxation's first steps, and DFT finished it. No distortion of lower symmetry was looked for, except any that an order of spins or orbitals brings, so the crystal may be unstable against one.", "The hull is built from a list of measured and predicted phases of these elements, in the same method. Most of those were relaxed by a learned potential and then loosely by DFT, which in a few left the potential's cell as it was.", "In our tests the cohesive energies of 22 transition metals missed by 0.4 eV per atom on average, and a compound carries its elements' errors in proportion.", "The states at the Fermi level are averaged over about 0.1 eV.", "A label such as Sc1 counts that element's sites, in the structure's order.", "The formation energy is relative to hcp Sc (ferromagnetic in r²SCAN, unlike the real metal; the moments lower that metal by about 40 meV per Sc atom), diamond Ge, black As (not its usual form) and orthorhombic S₈.", "Our list of phases has no other structure of this formula, so none was compared."], "values": {"formation_energy_eV_per_atom": -1.556, "energy_above_hull_meV_per_atom": 20, "cohesive_energy_eV_per_atom": 5.14, "band_gap_eV": 0.0, "states_at_fermi_level_per_eV_per_atom": 0.15, "unenhanced_sommerfeld_coefficient_mJ_per_K2_per_mol_of_atoms": 0.35, "density_g_per_cm3": 4.51, "volume_Å3_per_atom": 19.99, "magnetic_order": "none", "dimensions_of_bonding": 3, "is_polar": false, "nearest_neighbours_Å": {"Sc–Ge": 2.69, "Sc–S": 2.7, "Sc–As": 2.71}, "neighbours": {"Sc1": "1 Ge at 2.69 Å, 3 As (2 at 2.71 and 1 at 2.73 Å) and 2 S at 2.72 Å", "Sc2": "1 S at 2.70 Å, 2 Ge at 2.71 Å and 3 As (2 at 2.72 and 1 at 2.73 Å) [ScSAs₃, with angles of 90 and 180°]", "Ge": "6 Sc (2 at 2.69 and 4 at 2.71 Å) [octahedron]", "As1": "6 Sc (4 at 2.71 and 2 at 2.73 Å)", "As2": "6 Sc (4 at 2.72 and 2 at 2.73 Å)", "S": "6 Sc (2 at 2.70 and 4 at 2.72 Å)"}, "shortest_distances_of_other_pairs_Å": {"Sc–Sc": 3.81, "Ge–Ge": 3.83}, "lowest_mixture_of_other_formulas": [{"formula": "Sc6As5S", "space_group": "C2/m", "share_of_atoms": 0.6, "formation_energy_eV_per_atom": -1.706, "structure_is_from": "Alexandria"}, {"formula": "Sc3GeS2", "space_group": "Immm", "share_of_atoms": 0.225, "formation_energy_eV_per_atom": -1.76, "structure_is_from": "Alexandria"}, {"formula": "ScGe", "space_group": "Cmcm", "share_of_atoms": 0.175, "formation_energy_eV_per_atom": -0.895, "structure_is_from": "the Materials Project"}], "energy_above_that_mixture_meV_per_atom": 20}, "structure": {"cell": {"a": 6.638, "b": 3.829, "c": 6.667, "beta": 109.28}, "sites": [["Sc", "2m", 0.2493, 0, 0.7529], ["Sc", "2n", 0.2485, 0.5, 0.2509], ["Ge", "1a", 0, 0, 0], ["As", "1e", 0.5, 0.5, 0], ["As", "1g", 0.5, 0, 0.5], ["S", "1f", 0, 0.5, 0.5]], "relaxed_in": "r²SCAN", "before_relaxation": {"source": "a calculated one from the Alexandria database", "space_group": "P2/m", "cell": {"a": 6.654, "b": 3.826, "c": 6.685, "beta": 109.24}, "sites": [["Sc", "2m", 0.2485, 0, 0.7511], ["Sc", "2n", 0.2488, 0.5, 0.2523], ["Ge", "1a", 0, 0, 0], ["As", "1e", 0.5, 0.5, 0], ["As", "1g", 0.5, 0, 0.5], ["S", "1f", 0, 0.5, 0.5]]}}, "notes_on_the_results": {"notes": ["Through its 3 As and 2 S, Sc1 shares edges with 8 Sc, and corners with 9 Sc (Sc–S/As–Sc 89 to 180°). Through its 3 As and 1 S, Sc2 shares edges with 5 Sc, and corners with 10 Sc (Sc–S/As–Sc 89 to 180°). That count leaves out Ge.", "No lower state came from starting with parallel spins.", "Its electrons could fill whole bands, but these overlap the next by at least 1.55 eV."]}, "run_times": {"relaxation_and_ground_state": ["The learned potential PET-MAD, first guess at the structure, which DFT may not use (8 atoms): 16 s on 4 vCPUs (AMD EPYC).", "r²SCAN single point, 4 runs (8 atoms): from 11 s (54 k-points, spin-polarised) to 22 s (224 k-points, spin-polarised, light settings) on 4 vCPUs (AMD EPYC), summing to 65 s.", "r²SCAN single point (8 atoms, 560 k-points): 7 s on 16 vCPUs (AMD EPYC).", "r²SCAN relaxation (8 atoms, 240 k-points, 5 steps): 11 s on 16 vCPUs (AMD EPYC).", "r²SCAN single point with band energies (8 atoms, 250 k-points, bands at 394 k-points): 12 s on 16 vCPUs (AMD EPYC).", "Together these used 13 vCPU-minutes."]}}